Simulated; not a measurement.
{"formula": "Ti3Ni4", "space_group": "R-3", "property": "plasma frequency and Fermi velocity", "method": {"name": "r²SCAN", "program": "The DFT code and BoltzTraP2 26.3.1", "known_error": "In our tests on 28 metals, its plasma frequencies missed the measured ones by 13% in the median and were mostly too high, most of all in the magnets Fe and FeSn, at 1.7 and 2.6 times the measured."}, "notes": ["BoltzTraP2 interpolated the bands from 1850 irreducible k-points. The sums over the Fermi surface are at 300 K, without spin–orbit coupling. The plasma frequency is Drude's, unscreened. All electrons are taken to have one mean free path λ, which isn't calculated. Correlations that make electrons heavier are left out."], "structure": {"cell": {"a": 11.158, "c": 5.006}, "sites": [["Ti", "18f", 0.0427, 0.2194, 0.2179], ["Ni", "3a", 0, 0, 0], ["Ni", "3b", 0, 0, 0.5], ["Ni", "18f", 0.0525, 0.2649, 0.7071]], "relaxed_in": "r²SCAN", "starting_structure": "a calculated one from the Materials Project"}, "values": {"plasma_frequency_eV": 2.51, "rms_fermi_velocity_1e5_m_per_s": 2.1, "resistivity_times_mean_free_path_1e-16_ohm_m2": 17.5, "lowest_plasma_frequency_eV": 2.26, "highest_plasma_frequency_eV": 2.95, "resistivity_times_mean_free_path_along_best_axis_1e-16_ohm_m2": 13.3, "resistivity_times_mean_free_path_along_worst_axis_1e-16_ohm_m2": 20.7}, "ground_state": {"method": "r²SCAN", "program": "dft", "energy_above_hull_meV_per_atom": 16, "magnetic_order": "none"}, "notes_on_the_results": {"notes": ["The plasma frequency is 2.26 eV in the ab plane and 2.95 along c, with a root mean square of 2.51.", "The resistivity times λ is 20.7 × 10⁻¹⁶ Ω m² in the ab plane and 13.3 along c, with a harmonic mean of 17.5."]}, "run_times": {"this_property": ["r²SCAN single point with band energies, 9 runs (14 atoms, 288 k-points): from 22 s (bands at 86 k-points) to 72 s (bands at 616 k-points) on 16 vCPUs, summing to 7.1 min.", "BoltzTraP2, band interpolation and Boltzmann transport, 4 runs (14 atoms, 9 bands): from 4 s (86 irreducible k-points) to 23 s (1,850 irreducible k-points) on 4 vCPUs (AMD EPYC), summing to 38 s.", "Together these used 1.9 vCPU-hours."]}}